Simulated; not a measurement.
{"material": "TiN(001) on TiSi-ended Ti₅Si₃(0001) (Mn₅Si₃ structure)", "family": "metal films on silicides and a germanide", "design": {"metal": "TiN(001)", "substrate": "Ti5Si3(0001):TiSi"}, "interface": "TiN(001) on TiSi-ended Ti₅Si₃(0001) (Mn₅Si₃ structure)", "metal_structure": "rock salt", "model": "A clean film on a clean face, at 0 K. It is strained to a common cell with at least six of its atoms to a layer, and never to a smaller one or a multiple of that, even where the two lattices match, so it usually meets the face at many different sites. The work of adhesion is the work to part them, or twice the metal's surface energy if that is less. The contact angle follows from it by the Young–Dupré equation.", "method": "r²SCAN+rVV10 with PAW at 450 eV, in the DFT code. The learned potential PET-MAD searched for the face's reconstruction and the film's placing, and DFT relaxed the lowest that it found, with the ceramic's lower half held and the film's outer layers rigid. There is no dipole correction. Each material's crystal and surface energy, and an insulator's band edges, were calculated once beforehand, and aren't among this design's timed runs.", "check_against_measurements": {"summary": "No measurement of wetting was found for these crystals, so the values are unchecked. On insulating oxides and halides, the same method's changes were 0.73 J/m² off, against 0.84 for predicting none.", "properties": {}}, "known_limit": "The work to part is the strained film's, while the metal's surface energy is the unstrained one. The contact angle, the cap on the work of adhesion and any interface energy therefore mix the two, and may be biased where the strain changes the film's area by over 5%, as it does in this cell. The size of that bias wasn't calculated.", "warnings": ["This face's ending names its highest atoms, or an ionic crystal's highest cation, which needn't make up its whole outer plane.", "The film is perfectly ordered, and none of its elements is let gather at a face. Its contact angle is only formal."], "work_of_adhesion_J_per_m2": 2.07, "work_to_part_J_per_m2": 2.07, "work_to_part_before_sides_relax_J_per_m2": 3.16, "work_to_part_by_PET_MAD_J_per_m2": 1.43, "contact_angle_degrees": 81, "metal_surface_energy_J_per_m2": 1.78, "ceramic_surface_energy_mean_of_both_faces_J_per_m2": 2.35, "first_layer_above_highest_ceramic_atom_angstrom": 1.8, "first_layer_to_nearest_ceramic_atom": {"N–Ti": {"least_angstrom": 2.04, "mean_angstrom": 2.84}, "N–Si": {"least_angstrom": 1.88, "mean_angstrom": 2.84}, "Ti–Ti": {"least_angstrom": 2.68, "mean_angstrom": 2.91}, "Ti–Si": {"least_angstrom": 2.57, "mean_angstrom": 2.75}}, "in_the_top_angstrom_of_a_cell_of_the_bare_face": "3 Si and 3 Ti", "area_angstrom2": 143.5, "film_principal_strains": [0.0554, 0.0155], "angle_as_laid_between_film_shortest_in_plane_bond_and_face_shortest_repeat_degrees": 0.0, "k_mesh": [3, 3, 1], "crystals": ["Ti₅Si₃ is indexed in P63/mcm, with a = 7.432 Å, c = 5.100 Å, as DFT relaxed it. It started from the Crystallography Open Database's entry 1541130, which PET-MAD relaxed first."], "structure_relaxed_by_PET_MAD": {"cell_angstrom": [[0.0, 12.872, 0.0], [-11.148, 6.436, 0.0], [0.0, 0.0, 28.443]], "elements": ["Ti", "Ti", "Ti", "Ti", "Ti", "Ti", "Ti", "Ti", "Ti", "Si", "Si", "Si", "Si", "Si", "Si", "Si", "Si", "Si", "Ti", "Ti", "Ti", "Ti", "Ti", "Ti", "Ti", "Ti", "Ti", "Ti", "Ti", "Ti", "Ti", "Ti", "Ti", "Si", "Si", "Si", "Si", "Si", "Si", "Si", "Si", "Si", "Ti", "Ti", "Ti", "Ti", "Ti", "Ti", "Ti", "Ti", "Ti", "Ti", "Ti", "Ti", "Ti", "Ti", "Ti", "Si", "Si", "Si", "Si", "Si", "Si", "Si", "Si", "Si", "Ti", "Ti", "Ti", "Ti", "Ti", "Ti", "Ti", "Ti", "Ti", "Ti", "Ti", "Ti", "Ti", "Ti", "Ti", "Si", "Si", "Si", "Si", "Si", "Si", "Si", "Si", "Si", "Ti", "Ti", "Ti", "Ti", "Ti", "Ti", "Ti", "Ti", "Ti", "Ti", "Ti", "Ti", "Ti", "Ti", "Ti", "Ti", "Ti", "Ti", "Ti", "Ti", "Ti", "N", "N", "N", "N", "N", "N", "N", "N", "N", "N", "N", "N", "N", "N", "N", "Ti", "Ti", "Ti", "Ti", "Ti", "Ti", "Ti", "Ti", "Ti", "Ti", "Ti", "Ti", "Ti", "Ti", "Ti", "N", "N", "N", "N", "N", "N", "N", "N", "N", "N", "N", "N", "N", "N", "N", "Ti", "Ti", "Ti", "Ti", "Ti", "Ti", "Ti", "Ti", "Ti", "Ti", "Ti", "Ti", "Ti", "Ti", "Ti", "N", "N", "N", "N", "N", "N", "N", "N", "N", "N", "N", "N", "N", "N", "N", "Ti", "Ti", "Ti", "Ti", "Ti", "Ti", "Ti", "Ti", "Ti", "Ti", "Ti", "Ti", "Ti", "Ti", "Ti", "N", "N", "N", "N", "N", "N", "N", "N", "N", "N", "N", "N", "N", "N", "N"], "positions_angstrom": [[-2.02, 6.438, 13.931], [-9.257, 6.438, 14.473], [-6.296, 12.873, 14.496], [-0.703, 1.762, 14.513], [-8.524, 14.597, 14.503], [-4.657, 7.82, 14.209], [-8.523, 11.151, 14.504], [-4.656, 5.068, 14.211], [-0.697, 11.116, 14.513], [-10.528, 12.874, 14.741], [-6.736, 6.442, 14.01], [-2.462, 12.874, 14.899], [-2.313, 4.011, 14.715], [-9.618, 16.783, 14.06], [-6.031, 10.35, 14.159], [-9.62, 8.966, 14.067], [-6.03, 15.398, 14.162], [-2.31, 8.87, 14.71], [-11.228, 10.828, 13.321], [-7.421, 4.271, 13.165], [-3.62, 10.884, 13.576], [-3.618, 1.99, 13.575], [-11.227, 14.92, 13.319], [-7.425, 8.605, 13.161], [-9.284, 12.874, 11.944], [-5.436, 6.438, 11.798], [-1.872, 12.875, 12.02], [-2.788, 4.782, 11.839], [-10.244, 17.778, 11.793], [-6.589, 11.315, 11.809], [-10.242, 7.97, 11.794], [-6.585, 14.436, 11.809], [-2.786, 8.094, 11.84], [-0.78, 6.437, 11.741], [-8.174, 6.437, 11.86], [-4.548, 12.873, 12.027], [-1.475, 2.52, 12.023], [-8.964, 15.422, 11.915], [-5.174, 9.057, 11.901], [-8.965, 10.326, 11.916], [-5.171, 3.819, 11.906], [-1.474, 10.357, 12.024], [-3.702, 2.103, 10.687], [-0.025, 8.626, 10.605], [-7.434, 8.606, 10.568], [-0.025, 4.248, 10.605], [-7.433, 4.267, 10.568], [-3.702, 10.772, 10.686], [-1.859, 6.436, 9.332], [-9.29, 6.436, 9.332], [-5.575, 12.872, 9.332], [-0.929, 1.608, 9.332], [-8.36, 14.48, 9.332], [-4.644, 8.044, 9.332], [-8.36, 11.264, 9.332], [-4.644, 4.828, 9.332], [-0.929, 11.264, 9.332], [-10.346, 12.872, 9.332], [-6.63, 6.436, 9.332], [-2.915, 12.872, 9.332], [-2.259, 3.912, 9.332], [-9.69, 16.784, 9.332], [-5.974, 10.348, 9.332], [-9.69, 8.96, 9.332], [-5.974, 15.396, 9.332], [-2.259, 8.96, 9.332], [-0.0, 4.291, 8.001], [-7.432, 4.291, 8.001], [-3.716, 10.727, 8.001], [-3.715, 2.145, 8.001], [-11.147, 15.017, 8.001], [-7.431, 8.581, 8.001], [-9.306, 12.872, 6.938], [-5.59, 6.436, 6.938], [-1.874, 12.872, 6.938], [-2.779, 4.813, 6.937], [-10.21, 17.685, 6.937], [-6.494, 11.249, 6.937], [-10.21, 8.06, 6.937], [-6.494, 14.496, 6.937], [-2.778, 8.06, 6.937], [-0.793, 6.436, 6.653], [-8.224, 6.436, 6.653], [-4.509, 12.872, 6.653], [-1.461, 2.531, 6.653], [-8.893, 15.404, 6.653], [-5.177, 8.968, 6.653], [-8.893, 10.341, 6.656], [-5.178, 3.904, 6.656], [-1.462, 10.341, 6.656], [-3.717, 2.146, 5.5], [-0.001, 8.582, 5.5], [-7.433, 8.582, 5.5], [-11.147, 10.727, 5.5], [-7.431, 4.291, 5.5], [-3.715, 10.727, 5.5], [-2.415, 23.61, 16.736], [-2.42, 15.011, 16.737], [-4.47, 25.746, 16.822], [-2.572, 19.305, 16.583], [-4.53, 17.03, 16.787], [-6.59, 15.024, 16.728], [-4.529, 21.594, 16.786], [-6.62, 19.305, 16.605], [-8.758, 17.129, 16.57], [-6.587, 23.6, 16.727], [-8.741, 21.491, 16.568], [-0.198, 12.876, 16.695], [-8.769, 25.747, 16.712], [-0.129, 17.145, 16.422], [-0.13, 21.475, 16.423], [-2.301, 21.488, 16.696], [-2.376, 12.875, 16.81], [-4.476, 23.624, 16.796], [-2.304, 17.134, 16.699], [-4.478, 14.999, 16.796], [-6.56, 25.748, 16.626], [-4.563, 19.307, 16.461], [-6.694, 17.16, 16.734], [-8.794, 27.856, 16.56], [-6.69, 21.464, 16.734], [-8.972, 19.312, 16.519], [-0.231, 10.762, 16.575], [-8.791, 23.638, 16.56], [-0.24, 14.987, 16.574], [0.075, 19.31, 16.605], [-0.037, 10.716, 18.646], [-0.041, 15.036, 18.646], [-2.207, 12.876, 18.806], [-0.003, 19.312, 18.654], [-2.202, 17.195, 18.752], [-4.504, 15.033, 18.829], [-2.206, 21.427, 18.75], [-4.514, 19.311, 18.731], [-6.755, 17.177, 18.774], [-4.505, 23.588, 18.828], [-6.749, 21.445, 18.775], [-8.973, 19.312, 18.637], [-6.716, 25.748, 18.742], [-8.95, 23.596, 18.67], [-8.949, 27.9, 18.671], [-2.259, 23.592, 18.773], [-2.26, 15.03, 18.773], [-4.483, 25.746, 18.8], [-2.25, 19.311, 18.679], [-4.488, 17.18, 18.77], [-6.716, 15.019, 18.768], [-4.488, 21.44, 18.768], [-6.728, 19.31, 18.705], [-8.96, 17.166, 18.666], [-6.715, 23.603, 18.768], [-8.958, 21.456, 18.665], [-0.025, 12.874, 18.732], [-8.929, 25.746, 18.742], [-0.016, 17.168, 18.63], [-0.017, 21.453, 18.63], [-2.255, 23.602, 20.831], [-2.255, 15.021, 20.831], [-4.484, 25.748, 20.831], [-2.255, 19.311, 20.831], [-4.484, 17.166, 20.831], [-6.714, 15.021, 20.831], [-4.484, 21.457, 20.831], [-6.714, 19.311, 20.831], [-8.943, 17.166, 20.831], [-6.714, 23.602, 20.831], [-8.943, 21.457, 20.831], [-0.025, 12.875, 20.831], [-8.943, 25.748, 20.831], [-0.025, 17.166, 20.831], [-0.025, 21.457, 20.831], [-2.255, 21.457, 20.831], [-2.255, 12.875, 20.831], [-4.484, 23.602, 20.831], [-2.255, 17.166, 20.831], [-4.484, 15.021, 20.831], [-6.714, 25.748, 20.831], [-4.484, 19.312, 20.831], [-6.714, 17.166, 20.831], [-8.943, 27.893, 20.831], [-6.714, 21.457, 20.831], [-8.943, 19.312, 20.831], [-0.025, 10.73, 20.831], [-8.943, 23.602, 20.831], [-0.025, 15.021, 20.831], [-0.025, 19.312, 20.831], [-0.025, 10.73, 22.943], [-0.025, 15.021, 22.943], [-2.255, 12.875, 22.943], [-0.025, 19.311, 22.943], [-2.255, 17.166, 22.943], [-4.484, 15.021, 22.943], [-2.255, 21.457, 22.943], [-4.484, 19.311, 22.943], [-6.714, 17.166, 22.943], [-4.484, 23.602, 22.943], [-6.714, 21.457, 22.943], [-8.943, 19.311, 22.943], [-6.714, 25.748, 22.943], [-8.943, 23.602, 22.943], [-8.943, 27.893, 22.943], [-2.255, 23.602, 22.943], [-2.255, 15.021, 22.943], [-4.484, 25.748, 22.943], [-2.255, 19.311, 22.943], [-4.484, 17.166, 22.943], [-6.714, 15.021, 22.943], [-4.484, 21.457, 22.943], [-6.714, 19.311, 22.943], [-8.943, 17.166, 22.943], [-6.714, 23.602, 22.943], [-8.943, 21.457, 22.943], [-0.025, 12.875, 22.943], [-8.943, 25.748, 22.943], [-0.025, 17.166, 22.943], [-0.025, 21.457, 22.943]]}, "structure_relaxed_by_DFT": {"cell_angstrom": [[0.0, 12.872, 0.0], [-11.148, 6.436, 0.0], [0.0, 0.0, 28.443]], "elements": ["Ti", "Ti", "Ti", "Ti", "Ti", "Ti", "Ti", "Ti", "Ti", "Si", "Si", "Si", "Si", "Si", "Si", "Si", "Si", "Si", "Ti", "Ti", "Ti", "Ti", "Ti", "Ti", "Ti", "Ti", "Ti", "Ti", "Ti", "Ti", "Ti", "Ti", "Ti", "Si", "Si", "Si", "Si", "Si", "Si", "Si", "Si", "Si", "Ti", "Ti", "Ti", "Ti", "Ti", "Ti", "Ti", "Ti", "Ti", "Ti", "Ti", "Ti", "Ti", "Ti", "Ti", "Si", "Si", "Si", "Si", "Si", "Si", "Si", "Si", "Si", "Ti", "Ti", "Ti", "Ti", "Ti", "Ti", "Ti", "Ti", "Ti", "Ti", "Ti", "Ti", "Ti", "Ti", "Ti", "Si", "Si", "Si", "Si", "Si", "Si", "Si", "Si", "Si", "Ti", "Ti", "Ti", "Ti", "Ti", "Ti", "Ti", "Ti", "Ti", "Ti", "Ti", "Ti", "Ti", "Ti", "Ti", "Ti", "Ti", "Ti", "Ti", "Ti", "Ti", "N", "N", "N", "N", "N", "N", "N", "N", "N", "N", "N", "N", "N", "N", "N", "Ti", "Ti", "Ti", "Ti", "Ti", "Ti", "Ti", "Ti", "Ti", "Ti", "Ti", "Ti", "Ti", "Ti", "Ti", "N", "N", "N", "N", "N", "N", "N", "N", "N", "N", "N", "N", "N", "N", "N", "Ti", "Ti", "Ti", "Ti", "Ti", "Ti", "Ti", "Ti", "Ti", "Ti", "Ti", "Ti", "Ti", "Ti", "Ti", "N", "N", "N", "N", "N", "N", "N", "N", "N", "N", "N", "N", "N", "N", "N", "Ti", "Ti", "Ti", "Ti", "Ti", "Ti", "Ti", "Ti", "Ti", "Ti", "Ti", "Ti", "Ti", "Ti", "Ti", "N", "N", "N", "N", "N", "N", "N", "N", "N", "N", "N", "N", "N", "N", "N"], "positions_angstrom": [[-1.997, 6.438, 13.908], [-9.29, 6.437, 14.489], [-6.263, 12.873, 14.511], [-0.746, 1.782, 14.485], [-8.519, 14.594, 14.498], [-4.613, 7.782, 14.188], [-8.521, 11.153, 14.498], [-4.613, 5.092, 14.189], [-0.748, 11.092, 14.484], [-10.554, 12.874, 14.762], [-6.75, 6.435, 14.005], [-2.544, 12.874, 14.814], [-2.31, 4.095, 14.824], [-9.634, 16.79, 14.074], [-5.976, 10.312, 14.198], [-9.634, 8.956, 14.07], [-5.975, 15.434, 14.198], [-2.312, 8.782, 14.815], [-11.26, 10.817, 13.312], [-7.423, 4.258, 13.163], [-3.558, 10.771, 13.523], [-3.556, 2.106, 13.524], [-11.259, 14.93, 13.312], [-7.422, 8.614, 13.165], [-9.256, 12.873, 11.891], [-5.486, 6.436, 11.75], [-1.87, 12.873, 11.934], [-2.784, 4.809, 11.806], [-10.218, 17.75, 11.763], [-6.558, 11.274, 11.806], [-10.218, 7.994, 11.763], [-6.558, 14.472, 11.807], [-2.785, 8.064, 11.806], [-0.762, 6.436, 11.707], [-8.178, 6.436, 11.894], [-4.536, 12.873, 12.058], [-1.449, 2.517, 11.951], [-8.953, 15.418, 11.948], [-5.166, 9.025, 11.915], [-8.952, 10.327, 11.949], [-5.165, 3.848, 11.916], [-1.45, 10.356, 11.952], [-3.707, 2.109, 10.672], [-0.001, 8.62, 10.594], [-7.436, 8.598, 10.577], [-0.0, 4.253, 10.594], [-7.436, 4.275, 10.577], [-3.707, 10.764, 10.672], [-1.859, 6.436, 9.332], [-9.29, 6.436, 9.332], [-5.575, 12.872, 9.332], [-0.929, 1.608, 9.332], [-8.36, 14.48, 9.332], [-4.644, 8.044, 9.332], [-8.36, 11.264, 9.332], [-4.644, 4.828, 9.332], [-0.929, 11.264, 9.332], [-10.346, 12.872, 9.332], [-6.63, 6.436, 9.332], [-2.915, 12.872, 9.332], [-2.259, 3.912, 9.332], [-9.69, 16.784, 9.332], [-5.974, 10.348, 9.332], [-9.69, 8.96, 9.332], [-5.974, 15.396, 9.332], [-2.259, 8.96, 9.332], [-0.0, 4.291, 8.001], [-7.432, 4.291, 8.001], [-3.716, 10.727, 8.001], [-3.715, 2.145, 8.001], [-11.147, 15.017, 8.001], [-7.431, 8.581, 8.001], [-9.306, 12.872, 6.938], [-5.59, 6.436, 6.938], [-1.874, 12.872, 6.938], [-2.779, 4.813, 6.937], [-10.21, 17.685, 6.937], [-6.494, 11.249, 6.937], [-10.21, 8.06, 6.937], [-6.494, 14.496, 6.937], [-2.778, 8.06, 6.937], [-0.793, 6.436, 6.653], [-8.224, 6.436, 6.653], [-4.509, 12.872, 6.653], [-1.461, 2.531, 6.653], [-8.893, 15.404, 6.653], [-5.177, 8.968, 6.653], [-8.893, 10.341, 6.656], [-5.178, 3.904, 6.656], [-1.462, 10.341, 6.656], [-3.717, 2.146, 5.5], [-0.001, 8.582, 5.5], [-7.433, 8.582, 5.5], [-11.147, 10.727, 5.5], [-7.431, 4.291, 5.5], [-3.715, 10.727, 5.5], [-2.461, 23.612, 16.705], [-2.457, 15.008, 16.705], [-4.484, 25.746, 16.785], [-2.641, 19.308, 16.508], [-4.618, 17.017, 16.698], [-6.625, 15.016, 16.705], [-4.618, 21.601, 16.698], [-6.641, 19.315, 16.574], [-8.746, 17.135, 16.563], [-6.628, 23.6, 16.705], [-8.761, 21.483, 16.563], [-0.272, 12.872, 16.653], [-8.772, 25.747, 16.688], [-0.019, 17.096, 16.359], [-0.034, 21.523, 16.356], [-2.289, 21.473, 16.695], [-2.415, 12.874, 16.771], [-4.504, 23.627, 16.767], [-2.286, 17.146, 16.696], [-4.501, 14.992, 16.767], [-6.579, 25.745, 16.618], [-4.594, 19.311, 16.395], [-6.74, 17.166, 16.729], [-8.836, 27.86, 16.552], [-6.744, 21.453, 16.729], [-9.008, 19.309, 16.512], [-0.252, 10.766, 16.546], [-8.843, 23.632, 16.551], [-0.245, 14.98, 16.547], [0.093, 19.311, 16.592], [-0.062, 10.719, 18.602], [-0.059, 15.027, 18.603], [-2.233, 12.873, 18.771], [-0.027, 19.311, 18.585], [-2.164, 17.212, 18.71], [-4.513, 15.037, 18.789], [-2.165, 21.407, 18.711], [-4.525, 19.31, 18.674], [-6.766, 17.186, 18.76], [-4.514, 23.582, 18.788], [-6.767, 21.434, 18.76], [-9.002, 19.309, 18.588], [-6.729, 25.746, 18.712], [-8.999, 23.584, 18.639], [-8.996, 27.908, 18.638], [-2.273, 23.587, 18.732], [-2.272, 15.032, 18.732], [-4.513, 25.746, 18.767], [-2.253, 19.309, 18.659], [-4.519, 17.185, 18.716], [-6.734, 15.017, 18.739], [-4.52, 21.434, 18.716], [-6.746, 19.31, 18.678], [-8.981, 17.17, 18.643], [-6.735, 23.603, 18.739], [-8.982, 21.449, 18.644], [-0.043, 12.873, 18.69], [-8.933, 25.746, 18.711], [-0.018, 17.161, 18.597], [-0.019, 21.459, 18.596], [-2.27, 23.601, 20.794], [-2.27, 15.019, 20.794], [-4.499, 25.746, 20.794], [-2.27, 19.31, 20.794], [-4.499, 17.164, 20.794], [-6.729, 15.019, 20.794], [-4.499, 21.455, 20.794], [-6.729, 19.31, 20.794], [-8.958, 17.164, 20.794], [-6.729, 23.601, 20.794], [-8.958, 21.455, 20.794], [-0.04, 12.874, 20.794], [-8.958, 25.746, 20.794], [-0.04, 17.164, 20.794], [-0.04, 21.455, 20.794], [-2.27, 21.455, 20.794], [-2.27, 12.874, 20.794], [-4.499, 23.601, 20.794], [-2.27, 17.164, 20.794], [-4.499, 15.019, 20.794], [-6.729, 25.746, 20.794], [-4.499, 19.31, 20.794], [-6.729, 17.164, 20.794], [-8.958, 27.891, 20.794], [-6.729, 21.455, 20.794], [-8.958, 19.31, 20.794], [-0.04, 10.728, 20.794], [-8.958, 23.601, 20.794], [-0.04, 15.019, 20.794], [-0.04, 19.31, 20.794], [-0.04, 10.728, 22.906], [-0.04, 15.019, 22.906], [-2.27, 12.874, 22.906], [-0.04, 19.31, 22.906], [-2.27, 17.164, 22.906], [-4.499, 15.019, 22.906], [-2.27, 21.455, 22.906], [-4.499, 19.31, 22.906], [-6.729, 17.164, 22.906], [-4.499, 23.601, 22.906], [-6.729, 21.455, 22.906], [-8.958, 19.31, 22.906], [-6.729, 25.746, 22.906], [-8.958, 23.601, 22.906], [-8.958, 27.891, 22.906], [-2.27, 23.601, 22.906], [-2.27, 15.019, 22.906], [-4.499, 25.746, 22.906], [-2.27, 19.31, 22.906], [-4.499, 17.164, 22.906], [-6.729, 15.019, 22.906], [-4.499, 21.455, 22.906], [-6.729, 19.31, 22.906], [-8.958, 17.164, 22.906], [-6.729, 23.601, 22.906], [-8.958, 21.455, 22.906], [-0.04, 12.874, 22.906], [-8.958, 25.746, 22.906], [-0.04, 17.164, 22.906], [-0.04, 21.455, 22.906]]}, "notes_on_the_results": {"warnings": ["The ceramic's highest atom, from which the height is taken, is one Si that stands 0.40 Å higher than the top of the bare face. It needn't have risen alone."]}, "run_times": ["search of a film's placings with PET-MAD (216 atoms): 184 s on 16 vCPUs (AMD EPYC).", "r²SCAN+rVV10 relaxation of a slab (216 atoms): 648 s on 60 vCPUs (AMD EPYC).", "r²SCAN+rVV10 relaxation of a slab, 4 runs (96 to 120 atoms): 55 to 1,171 s each on 16 vCPUs (AMD EPYC, Intel Xeon)."]}